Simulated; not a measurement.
{"formula": "CdH2I2", "space_group": "I4/mcm", "property": "electric field gradients and quadrupole couplings", "method": {"name": "r²SCAN+rVV10", "program": "dft", "known_error": "In our tests on 74 crystals, 83 quadrupole couplings of various elements lay typically 10% from the measured ones, and within 25% four times in five, though small ones can be far off."}, "notes": ["The gradients are for atoms at rest. Vzz is the tensor's principal value of largest size. A coupling is the size of eQVzz/h, for the isotope's tabulated quadrupole moment Q (Stone, IAEA, INDC(NDS)-0833, 2021).", "Spin–orbit coupling is left out, which can move the gradients at and beside I. In our tests it moved some heavy elements' by next to nothing, and Bi's in Bi₂Se₃ by over half.", "Our tests had no ²H.", "The remaining notes are on the crystal's structure and ground state.", "The gap in r²SCAN+rVV10 is typically 20 to 30% too narrow, by our tests.", "With spin–orbit coupling a gap in r²SCAN+rVV10 is usually too narrow, so it needn't be nearer the real one than the gap without."], "structure": {"cell": {"a": 8.534, "c": 7.437}, "sites": [["Cd", "4b", 0, 0.5, 0.25], ["H", "8f", 0, 0, 0.1999], ["I", "8h", 0.1758, 0.6758, 0]], "relaxed_in": "r²SCAN+rVV10", "starting_structure": "a calculated one from the Alexandria database"}, "values": {"sites": {"Cd": {"Vzz_1e21_V_per_m2": -3.43, "asymmetry": 0.0}, "H": {"Vzz_1e21_V_per_m2": 3.23, "asymmetry": 0.0, "isotope": "2H", "quadrupole_coupling_size_MHz": 0.223, "highest_NQR_line_MHz": 0.167}, "I": {"Vzz_1e21_V_per_m2": -39.7, "asymmetry": 0.1, "Vzz_axis": "at right angles to c", "isotope": "127I", "quadrupole_coupling_size_MHz": 661, "highest_NQR_line_MHz": 198}}}, "ground_state": {"method": "r²SCAN+rVV10", "program": "dft", "energy_above_hull_meV_per_atom": 23, "magnetic_order": "none"}, "notes_on_the_results": {"notes": ["Among the atoms of I, Vzz lies along 2 different directions.", "By Löwdin's projections, I's p orbital along the axis of Vzz holds 1.98 electrons, and the two across it 1.78 each on average. These counts move charge from anions to cations, so they compare only between sites with like neighbours, and to about 0.03 electron. In our tests an imbalance of under 0.2 electron followed the gradient poorly.", "The remaining notes are on the crystal's structure and ground state.", "The crystal's relaxation began in space group P2_1/c with 20 atoms in the primitive cell, and ended within 0.03 Å of the higher symmetry of space group I4/mcm."]}, "run_times": {"this_property": ["r²SCAN+rVV10 single point with electric field gradients (10 atoms, 144 k-points): 32 s on 4 vCPUs (Intel Xeon).", "r²SCAN+rVV10 single point (10 atoms, 144 k-points): 37 s on 4 vCPUs (Intel Xeon).", "Together these used 4.6 vCPU-minutes."]}}